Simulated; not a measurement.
{"formula": "Ca3MgAg4", "space_group": "P4/mmm", "property": "orbital make-up of the electronic states", "method": {"name": "r²SCAN, with Löwdin's projections of the states", "program": "our DFT code", "known_error": "In our tests on 61 crystals, our DFT code and VASP agreed within 0.05 eV on a centre and 1 point on a share nine times in ten, but another choice of orbitals often changes a share by 10 to 60% of itself, and typically moves a centre by 0.1 eV, or by 0.3 for an early metal's d and 0.7 for a metal's p."}, "notes": ["Our DFT code projects the states on free atoms' orbitals, made orthogonal by Löwdin's method, and our own script averages over energy, so counts and shares are approximate.", "A shell's centre is the mean energy of the middle 80% of its filled states, over all its element's atoms, and its marks are the means around their 10% and 90% points. Its count includes its share of the bonds, so a formally empty shell has one too.", "Energies are from the Fermi level, and states are counted down to −12 eV. A shell may have gaps between its marks, so its centre is a mean and needn't be a level. Weight in a distant band can pull a mark far out, and the centre too.", "Densities of states are of both spins, and are converged to about 5%, except beside narrow peaks and in dips. Those at the Fermi level are averaged over about 0.1 eV, so beside a steep edge they take in its tail.", "The empty d shell of Ca is projected on for the shares, and not for the counts.", "The d shell of Ca is wide enough to take in part of the neighbours' states, so its weight at the Fermi level can be too high."], "caution": "Some of these results are doubtful; see the notes after them.", "values": {"filled_shells": {"Ag 4d": {"electrons_per_atom": 9.9, "centre_eV": -5.11, "lower_mark_eV": -5.5, "upper_mark_eV": -4.7}}, "states_at_the_fermi_level_per_eV_per_atom": 0.51, "mean_states_per_eV_per_atom_in_ranges_from_the_fermi_level": {"−1.5 to 0 eV": 0.34, "−0.3 to 0 eV": 0.43, "0 to 0.3 eV": 0.63, "0 to 1.5 eV": 0.56}, "shares_at_the_fermi_level_percent": {"Ca 3d": 42, "Ag 4d": 3, "the rest": 56}, "states_at_the_fermi_level_per_eV_per_atom_of_its_element": {"Ca 3d": 0.57, "Ag 4d": 0.026}}, "structure": {"cell": {"a": 5.108, "c": 7.161}, "sites": [["Ca", "1a", 0, 0, 0], ["Ca", "1b", 0, 0, 0.5], ["Ca", "1c", 0.5, 0.5, 0], ["Mg", "1d", 0.5, 0.5, 0.5], ["Ag", "4i", 0, 0.5, 0.2703]], "relaxed_in": "r²SCAN", "starting_structure": "a calculated one from the Alexandria database"}, "ground_state": {"method": "r²SCAN", "program": "our DFT code", "energy_above_hull_meV_per_atom": 44, "magnetic_order": "none"}, "notes_on_the_results": {"notes": ["Within 1.5 eV of the Fermi level the density of states, per eV and atom and averaged over about 0.1 eV, is highest (0.64) at +0.15 eV. Within 1.5 eV of the Fermi level it is lowest (0.27) at −1.35 eV.", "The rest of the states lies in shells that aren't named, such as most elements' outer s, or in no orbital, as between the atoms. At the Fermi level it is so large that the named shells are a poor description. Most metals' empty p shells aren't projected on, so their neighbours' counts and shares take in part of that weight."]}, "run_times": {"this_property": ["Our DFT code, r²SCAN single point with density of states, 2 runs (8 atoms, 245 k-points, 1,521-point k-mesh for the density of states): 13 s each on 16 vCPUs (AMD EPYC).", "Of these, the runs added for the analysis of the shells (methods run: r²SCAN) used 3.5 vCPU-minutes.", "Of these, the runs added for the analysis of the Fermi level (methods run: r²SCAN) used 3.5 vCPU-minutes.", "A calculation may also rest on runs that weren't added for it."]}}